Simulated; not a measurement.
{"formula": "MgHf2Mo", "space_group": "P4/mmm", "property": "Bader charges", "method": {"name": "r²SCAN, with Bader's analysis of an all-electron density by linearised augmented plane waves (LAPW), on the structure that was relaxed by PAW", "program": "The DFT code, after a first analysis in the DFT code", "known_error": "LAPW is used since a first analysis by PAW showed a very flat density between the atoms. There a small change of the density can create, remove or multiply the electrons outside the atoms, and the DFT code warns that even a small error or strain can change an atom's charge by over 1 e. We give no figure for LAPW's own error, and these values are for one functional, one volume and one k-mesh, and for its default basis. A larger basis can still change or remove a faint maximum."}, "notes": ["A Bader charge is not an oxidation state: in a salt it's usually smaller, and in an alloy it also counts how the atoms share the space.", "Our own script averages the atoms' charges, and gives any maximum of the density on a bond between two like atoms of a non-metal or metalloid to those atoms.", "Electrons between the atoms, as in an electride, count as an atom's unless the density has a maximum there.", "The values leave out spin–orbit coupling."], "values": {"mean_charges_e": {"Mg": 1.13, "Hf": 0.32, "Mo": -1.78}, "mean_basin_volumes_Å3": {"Mg": 9.4, "Hf": 22.8, "Mo": 26.0}}, "structure": {"cell": {"a": 3.395, "c": 7.028}, "sites": [["Mg", "1a", 0, 0, 0], ["Hf", "2h", 0.5, 0.5, 0.2844], ["Mo", "1b", 0, 0, 0.5]], "relaxed_in": "r²SCAN", "starting_structure": "a calculated one from the Alexandria database"}, "ground_state": {"method": "r²SCAN", "program": "dft", "energy_above_hull_meV_per_atom": 51, "magnetic_order": "none"}, "notes_on_the_results": {"notes": ["LAPW finds no maxima of the density that belong to no atom, but a small change of the density could create some.", "A run by PAW on the same build, with a cutoff of 700 eV, has no electrons outside the atoms, and the same charges within 0.02 e."]}, "run_times": {"this_property": ["r²SCAN single point with Bader charges (4 atoms, 2,700 k-points): 26 s on 4 vCPUs (AMD EPYC).", "r²SCAN all-electron LAPW single point with Bader charges (4 atoms, 2,700 k-points): 97 s on 4 vCPUs (Intel Xeon).", "r²SCAN single point with Bader charges (4 atoms, 2,700 k-points, 700 eV cutoff): 29 s on 4 vCPUs (Intel Xeon).", "Together these used 10 vCPU-minutes."]}}